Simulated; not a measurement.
{"formula": "As2O5", "space_group": "P4_12_12", "property": "point defect", "of": {"defect": "F on O's site", "site": ["O", "4a", 0.4444, 0.4444, 0]}, "method": {"name": "DD-RSH-CAM supercell at one k-point, with the atoms held where r²SCAN left them after a search in PBEsol, and corrected for its size", "program": "VASP 6.6.1, with our DFT code for the band gap and the permittivities, and pydefect 0.10.1 for the correction", "known_error": "Seventeen donors' levels were 0.19 eV from measured ones on average, but the six deeper than 0.1 eV were 0.4 off and the worst 1.7."}, "notes": ["Charges from +1 to −1 were calculated, in a supercell of 84 atoms whose images lie 9.8 Å apart. There, at one mean-value k-point, away from Γ, VASP relaxed twelve defect structures with PBEsol, and then, with r²SCAN, the best at each charge that the defect held. A relaxation stops, often at its first step in the second functional, once it is predicted to gain under 4 meV more in the first or 8 meV in the second, and that gain is counted. One that runs out of steps may have up to 50 meV left. The size correction (after Kumagai and Oba) uses a static permittivity of 8.1 to 10.7 by axis. Of three sites it is on the one that is lowest at a charge of +1, by 0.45 and 0.84 eV in PBEsol. Its other charges were started only there, and on another site its levels may differ.", "Only the nearest neighbours are listed, so longer bonds may be left out.", "In our tests on nine oxides of Zn, Cd or main-group metals, DD-RSH-CAM's gap was always wider than the measured one, by 0.7 eV on average. So this gap may be too wide, and levels may lie nearer one edge or both than is given.", "The remaining notes are on the crystal's structure and ground state.", "A measured crystal that otherwise matches it is reported with a distortion to a lower symmetry, which the calculated one lacks.", "The gap in r²SCAN is typically 20 to 30% too narrow, by our tests."], "caution": "Some of these results are doubtful; see the notes after them.", "structure": {"cell": {"a": 8.609, "c": 4.634}, "sites": [["As", "4a", 0.0978, 0.0978, 0], ["As", "4a", 0.7159, 0.7159, 0], ["O", "4a", 0.4444, 0.4444, 0], ["O", "8b", 0.0244, 0.7552, 0.6742], ["O", "8b", 0.1554, 0.264, 0.7692]], "relaxed_in": "r²SCAN", "starting_structure": "a measured one from the Crystallography Open Database"}, "values": {"host_band_gap_eV": 5.84, "stable_charges": [1, -1], "further_charges_may_be_stable": true, "transition_levels": [{"charges": "+1/-1", "above_valence_band_eV": 5.13, "below_conduction_band_eV": 0.71}]}, "ground_state": {"method": "r²SCAN", "program": "our DFT code", "energy_above_hull_meV_per_atom": 0, "magnetic_order": "none"}, "notes_on_the_results": {"notes": ["VASP then ran DD-RSH-CAM on three of the defect's structures and on the perfect cell, with the atoms held. Those are the states that were stable in r²SCAN or might become so, and the hybrid hasn't tested any other charge. The valence-band top is the perfect cell's highest level, moved by r²SCAN's step from its k-point to the true top, and the gap of 5.8 eV is DD-RSH-CAM's by our DFT code. DD-RSH-CAM's share of exact exchange falls from 100% at short range to 30% at long range, which is the inverse of the crystal's electronic permittivity, and is half way between at 0.3 Å.", "As the Fermi level rises through the gap, the defect's charge goes from +1 to −1. (+1/−1) lies 5.13 eV above the valence-band top and 0.71 eV below the conduction-band bottom. It takes more than one electron at once, but there the charge 0 lies 0.10 eV higher, so near that a negative U isn't shown.", "Counting from the valence-band top, the study from r²SCAN's energies, in HSE06's gap of 3.7 eV, has (+1/0) at 3.07 eV. That puts (+1/0) 0.62 eV below HSE06's conduction-band bottom. That study's energy at a charge of 0 isn't plain r²SCAN's, whose self-interaction tends to spread a carrier. The trapped electron's energy is taken from its orbital, as calculated in the same structure without that carrier. Not all of that study's levels are settled.", "At a charge of +1, it has 2 As at 1.96 to 1.99 Å, where O had 2 As at 1.79 Å. At a charge of −1, it has 1 As at 1.78 Å, where O had 2 As at 1.79 Å (of which 1 As is now 2.39 Å away), and lies 0.4 Å off the site, and one O atom has moved 0.8 Å away from the defect's site.", "At a charge of −1, DD-RSH-CAM leaves a force of 1.6 eV/Å, net of any in the perfect cell, on an atom, so that state might gain up to some tenths of an eV by relaxing. With self-interaction taken out, the study in r²SCAN traps an electron 0.62 eV from the conduction-band bottom, at a charge of 0. Methods can differ by half an eV or more on such a carrier, even on one structure.", "At a charge of −1 the extra electrons spread widely from each of the search's usual starting structures that settled in PBEsol, whose conduction band lies too low. So three distorted starting structures were relaxed again at a k-point where that band lies 0.88 eV higher. The lowest structure that kept those electrons localised was relaxed in r²SCAN at the usual k-point, and kept them there too.", "No starting structure put a second electron into the first one's distortion, so a state with two may lie lower than any here, which would deepen its level or add one."]}, "run_times": {"this_property": ["Our DFT code, r²SCAN DFPT permittivity and Born charges with their ground state (28 atoms, 54 k-points, further k-points of its own for the field's response): 47 s on 16 vCPUs (AMD EPYC).", "Our DFT code, RPA@r²SCAN dielectric matrix at one q-point with its ground state (28 atoms, 2 k-points, 1,433 empty bands, 150 eV screening cutoff): 47 s on 16 vCPUs (AMD EPYC).", "Our DFT code, DD-RSH-CAM single point (28 atoms, 45 k-points): 2.0 min on 16 vCPUs (AMD EPYC).", "Our DFT code, r²SCAN single point (28 atoms, 24 k-points): 13 s on 4 vCPUs (AMD EPYC).", "Our DFT code, HSE06 single point (28 atoms, 45 k-points): 75 s on 16 vCPUs (AMD EPYC).", "Our DFT code, r²SCAN single point with band energies (28 atoms, 64 k-points, bands at 4 k-points): 26 s on 4 vCPUs (AMD EPYC).", "Our DFT code, r²SCAN DFPT Γ-point phonons, permittivity and Born charges with their ground state (28 atoms, 54 k-points, further k-points of its own for the field's response): 1.9 min on 16 vCPUs (AMD EPYC).", "pydefect, finite-size charge corrections, 17 runs: 2 to 7 s each on 4 vCPUs, summing to 41 s.", "Its runs, timed or not, include those on the perfect crystal, and the semilocal search for the defect's structures."]}}